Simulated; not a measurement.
{"formula": "Cd2SeS", "space_group": "P3m1", "property": "orbital make-up of the electronic states", "method": {"name": "r²SCAN+rVV10, with Löwdin's projections of the states", "program": "our DFT code", "known_error": "In our tests on 61 crystals, our DFT code and VASP agreed within 0.05 eV on a centre and 1 point on a share nine times in ten, but another choice of orbitals often changes a share by 10 to 60% of itself, and typically moves a centre by 0.1 eV, or by 0.3 for an early metal's d and 0.7 for a metal's p."}, "notes": ["Our DFT code projects the states on free atoms' orbitals, made orthogonal by Löwdin's method, and our own script averages over energy, so counts and shares are approximate.", "A shell's centre is the mean energy of the middle 80% of its filled states, over all its element's atoms, and its marks are the means around their 10% and 90% points. Its count includes its share of the bonds, so a formally empty shell has one too.", "In our tests against measurement (in arXiv:1505.05245 and arXiv:2007.11150), r²SCAN put the d states of Zn and Cd 1.6 to 3.2 eV too high.", "Energies are from the valence-band top, and states are counted down to −17 eV. A shell may have gaps between its marks, so its centre is a mean and needn't be a level. Weight in a distant band can pull a mark far out, and the centre too.", "The shares of the highest filled and the lowest empty state are means over any states that are degenerate with them. Those within 0.3 eV can differ, since a flatter band nearby can outweigh that state.", "These states are calculated without spin–orbit coupling, which would split Se 4p.", "The remaining notes are on the crystal's structure and ground state.", "The gap in r²SCAN+rVV10 is typically 20 to 30% too narrow, by our tests."], "caution": "Some of these results are doubtful; see the notes after them.", "structure": {"cell": {"a": 4.227, "c": 6.896}, "sites": [["Cd", "1a", 0, 0, 0], ["Cd", "1b", "1/3", "2/3", 0.4787], ["Se", "1a", 0, 0, 0.6162], ["S", "1b", "1/3", "2/3", 0.111]], "relaxed_in": "r²SCAN+rVV10", "starting_structure": "a calculated one from the Materials Project"}, "values": {"filled_shells": {"Cd 4d": {"electrons_per_atom": 10.0, "centre_eV": -7.82, "lower_mark_eV": -8.1, "upper_mark_eV": -7.3}, "Se 4p": {"electrons_per_atom": 5.2, "centre_eV": -1.93, "lower_mark_eV": -4.7, "upper_mark_eV": -0.6}, "S 3p": {"electrons_per_atom": 5.2, "centre_eV": -2.31, "lower_mark_eV": -5.0, "upper_mark_eV": -1.0}}, "shares_within_0.3_eV_of_the_valence_band_top_percent": {"Se 4p": 75, "S 3p": 17, "Cd 4d": 6, "the rest": 2}, "shares_within_0.3_eV_of_the_conduction_band_bottom_percent": {"S 3p": 4, "Se 4p": 4, "the rest": 91}, "shares_of_the_highest_filled_state_percent": {"Se 4p": 75, "S 3p": 17, "Cd 4d": 7, "the rest": 1}, "shares_of_the_lowest_empty_state_percent": {"the rest": 100}}, "ground_state": {"method": "r²SCAN+rVV10", "program": "our DFT code", "energy_above_hull_meV_per_atom": 7, "magnetic_order": "none"}, "notes_on_the_results": {"notes": ["At the conduction-band bottom the band is so light that few k-points lie near it, so the shares within 0.3 eV of it may be off by 10 points.", "The rest of the states lies in shells that aren't named, such as most elements' outer s, or in no orbital, as between the atoms. At the conduction-band bottom it is so large that the named shells are a poor description. Most metals' empty p shells aren't projected on, so their neighbours' counts and shares take in part of that weight."]}, "run_times": {"this_property": ["Our DFT code, r²SCAN+rVV10 single point with density of states (4 atoms, 196 k-points, 1,800-point k-mesh for the density of states): 27 s on 4 vCPUs (AMD EPYC)."]}}